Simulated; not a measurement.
{"formula": "Ru0.25Co0.75", "space_group": "P6_3/mmc", "property": "random alloy", "of": {"alloy": "Ru1-xCox", "x": 0.75}, "method": {"name": "r²SCAN on a special quasirandom cell of 60 atoms, at 0 K and without the entropy of mixing", "program": "The DFT code, and icet 4.0 for the arrangement", "known_error": "In our tests on six alloys of two metals, the mixing energy missed the measured or fitted one by 17 meV per atom on average, and by 48 in Cu–Au; but only one of those (Fe–V) had Cr, Fe or Co, and in other tests the formation energies of several compounds of these metals were 100 to 200 meV per atom off."}, "notes": ["The cell's spins were started in the ferromagnetic order that was found for Co. No other start was tried, so a lower state may exist, and a real alloy's spins may be disordered. The mixing energy is taken from each end member's own lowest state, which for Ru has no moments.", "In our tests on metals, r²SCAN made strong magnets' moments 14% too large on average, and gave moments to many that have no magnetic order, which can also shift a mixing energy.", "Spin–orbit coupling is left out, though it is strong on Ru, and can change or remove the moments, and with them the order and any gap.", "The distances are means over each shared site's 12 nearest atoms.", "The formation energy is relative to ferromagnetic fcc Co (lower in r²SCAN than its usual form) and hcp Ru.", "r²SCAN puts the magnetic metals Cr, Fe and Co too low in energy beside many of their compounds, so one that has been made can seem unstable, most of all where that element is among its competing phases. In our tests, the formation energies of CoSb, Co₂P, Zr₂Co, HfCo₂, FeGe, FeSi and Cr₃Si lay about 0.1 to 0.2 eV per atom above measured ones, but those of Pt's alloys with Cr or Fe (CrPt₃, FePt, FePt₃ and Fe₃Pt) lay about as far below."], "values": {"mixing_energy_meV_per_atom": 127.5, "interaction_parameter_eV_per_shared_site": 0.68, "formation_energy_eV_per_atom": 0.149, "net_spin_moment_μB_per_atom": 1.42, "mean_sizes_of_spin_moments_in_atomic_spheres_μB": {"Co": 1.9, "Ru": 0.4}, "density_g_per_cm3": 9.99, "volume_Å3_per_atom": 11.55, "volume_above_vegards_law_percent": 2.2, "mean_nearest_neighbour_distances_Å": {"Ru–Ru": 2.57, "Ru–Co": 2.56, "Co–Co": 2.52}}, "structure": {"cell": {"a": 2.546, "c": 4.112}, "sites": [[{"Ru": 0.25, "Co": 0.75}, "2c", "1/3", "2/3", 0.25]], "relaxed_in": "r²SCAN", "starting_structure": "one between the relaxed Ru and Co, both begun in the structure of Ru, which is a measured one from the Crystallography Open Database"}, "ground_state": {"method": "r²SCAN", "program": "dft", "energy_above_hull_meV_per_atom": 149}, "notes_on_the_results": {"notes": ["Among measured and predicted phases the hull is of Co in its lowest form and Ru in its lowest form, and lies 21 meV per atom below the end members in this structure, from which the mixing energy is taken.", "The mixing energy takes the end members on their usual meshes, and would be 127.5 meV per atom with them on the cell's own k-points. In our tests on small cells of metals, the k-points left errors of up to 4 meV per atom in the mixing energy.", "The structure is the supercell's average, in Ru's symmetry, and the atoms lie up to 0.13 Å from its sites. A learned potential took the relaxation's first steps, and DFT finished it.", "Another structure of this formula, one built by analogy with a form of RuIr₃, in space group I4/mmm, lies 10 meV per atom below the crystal. That structure has a formation energy of 0.139 eV per atom and 11.9 Å³ per atom, and is listed with 4 atoms in its primitive cell. On its own mesh of k-points, that structure's gap is zero in r²SCAN (a full calculation may find another magnetic order, and a gap that differs by about 1 eV)."]}, "run_times": {"this_property": ["r²SCAN single point, 19 runs: from 2 s (2 atoms, 486 k-points, spin-polarised) to 43 s (2 atoms, 4,500 k-points) on 4 vCPUs (AMD EPYC), summing to 3.9 min.", "r²SCAN single point, 4 runs (spin-polarised): from 7 s (4 atoms, 1,944 k-points, light settings) to 59 s (2 atoms, 4,500 k-points) on 16 vCPUs, summing to 91 s.", "r²SCAN single point (60 atoms, 150 k-points, spin-polarised): 44 min on 32 vCPUs (AMD EPYC).", "r²SCAN relaxation, 6 runs: from 18 s (2 atoms, 3,888 k-points, 4 steps) to 41 s (2 atoms, 5,200 k-points, spin-polarised, 6 steps) on 4 vCPUs, summing to 2.9 min.", "r²SCAN relaxation, 3 runs (spin-polarised): from 38 s (2 atoms, 12,393 k-points, 7 steps) to 94 min (60 atoms, 4×4×4 k-mesh, 5 steps) on 16 vCPUs (AMD EPYC), summing to 96 min.", "r²SCAN single point with band energies, 2 runs (2 atoms): 9 s (2,025 k-points, bands at 549 k-points) and 23 s (12,393 k-points, bands at 638 k-points, spin-polarised) on 4 vCPUs (AMD EPYC).", "The learned potential PET-OMat, first guess at the structure, which DFT may not use (2 atoms): 10 s on 4 vCPUs (Intel Xeon).", "The learned potential PET-OMat, relaxations of the shaken end members, with the choice of their supercell (60 atoms): 15 s on 4 vCPUs (Intel Xeon).", "icet and the learned potential PET-OMat, search for a special quasirandom structure, and its relaxation to start DFT from (60 atoms): 17 s on 4 vCPUs (Intel Xeon).", "r²SCAN relaxation, unconverged (60 atoms, 4×4×4 k-mesh, spin-polarised, 6 steps): 2.1 h on 16 vCPUs (AMD EPYC).", "Together these used 83 vCPU-hours.", "Its runs, timed or not, include those on its pure end members."]}}